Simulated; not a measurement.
{"formula": "RuCuSn4", "space_group": "I4/mcm", "property": "plasma frequency and Fermi velocity", "method": {"name": "r²SCAN", "program": "The DFT code and BoltzTraP2 26.3.1", "known_error": "In our tests on 28 metals, its plasma frequencies missed the measured ones by 13% in the median and were mostly too high, most of all in the magnets Fe and FeSn, at 1.7 and 2.6 times the measured."}, "notes": ["BoltzTraP2 interpolated the bands from 520 irreducible k-points. The sums over the Fermi surface are at 300 K, without spin–orbit coupling. The plasma frequency is Drude's, unscreened. All electrons are taken to have one mean free path λ, which isn't calculated. Correlations that make electrons heavier are left out.", "The remaining notes are on the crystal's structure and ground state.", "r²SCAN puts grey tin, the reference for Sn, about 0.1 eV per atom too far below white tin, the metal (against the real difference in Mehl et al., arXiv:2010.07168). So a metal's formation energy can be about 0.1 eV too high for each Sn atom, as our fit to measured intermetallics also finds, with a wide scatter. That changes its energy above the hull only where elemental Sn is a competing phase."], "values": {"plasma_frequency_eV": 3.77, "rms_fermi_velocity_1e5_m_per_s": 5.03, "resistivity_times_mean_free_path_1e-16_ohm_m2": 18.9, "lowest_plasma_frequency_eV": 3.54, "highest_plasma_frequency_eV": 4.2, "resistivity_times_mean_free_path_along_best_axis_1e-16_ohm_m2": 15.2, "resistivity_times_mean_free_path_along_worst_axis_1e-16_ohm_m2": 21.6}, "structure": {"cell": {"a": 6.614, "c": 11.057}, "sites": [["Ru", "4a", 0, 0, 0.25], ["Cu", "4c", 0, 0, 0], ["Sn", "16l", 0.1589, 0.6589, 0.1351]], "relaxed_in": "r²SCAN", "starting_structure": "a calculated one from the Alexandria database"}, "ground_state": {"method": "r²SCAN", "program": "dft", "energy_above_hull_meV_per_atom": 50, "magnetic_order": "none"}, "notes_on_the_results": {"notes": ["The plasma frequency is 3.54 eV in the ab plane and 4.20 along c, with a root mean square of 3.77. On their own k-mesh, these sums have 0.43 states per eV and atom at the Fermi level.", "The resistivity times λ is 21.6 × 10⁻¹⁶ Ω m² in the ab plane and 15.2 along c, with a harmonic mean of 18.9."]}, "run_times": {"this_property": ["r²SCAN single point with band energies (12 atoms, 200 k-points, bands at 40 k-points): 17 s on 4 vCPUs (AMD EPYC).", "r²SCAN single point with band energies, 6 runs (12 atoms, 200 k-points): from 9 s (bands at 84 k-points) to 39 s (bands at 520 k-points) on 16 vCPUs, summing to 2.4 min.", "BoltzTraP2, band interpolation and Boltzmann transport, 4 runs (12 atoms, 4 bands): from 4 s (40 irreducible k-points) to 7 s (520 irreducible k-points) on 4 vCPUs, summing to 21 s.", "Together these used 41 vCPU-minutes."]}}